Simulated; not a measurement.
{"series": "Films of Al8Mo3 (space group C2/m) with diffuse faces", "what_changes": "the face and the current's direction", "about": "These values are gathered from the members' own records, and the series may have further members that aren't given here. A pair of members is compared in the methods that have both. The methods disagree on it if two put it in opposite orders, each by more than any stated margin, and it's otherwise too close to tell if one is within that margin. Signs are counted likewise. A percentage is null where the mean size is within the margin. Agreement between methods doesn't show that they're right.", "quantities": [{"quantity": "the resistivity at 10 nm and 295 K, in µΩ cm", "methods_and_checks": ["Plane-wave PAW DFT, on perfect crystals, each at its functional's own 0 K lattice. Each film or square line is a flawless single crystal at 295 K, with the bulk's bands, and with walls that are assumed to scatter every electron diffusely. Grain boundaries, liners, surface states and confinement are left out, so the narrowest widths only show that model's limit. It's solved in the relaxation-time approximation, in which each state takes the transport time of the nearest patch of the Fermi surface in the bulk's full Boltzmann solution for scattering by phonons. A mean is over 192 evenly spread orientations, as for long grains in series. This model passed its lab check on elemental metals' films. With diffuse faces the main method differed from 16 measured rises in resistivity of thin single-crystal films, of 6 elemental metals and nearly all from one laboratory, by 39% on average (12 too low), where our limit for passing is 50%, and gave about half of the one magnet's. It differed from 12 less certain values by a factor of 1.5 on average. An earlier study of this model missed a stricter limit on more films. Lines are unchecked. No compound has a firm check. The indices count a conventional cell whose a, b and c are 9.18, 3.63 and 10.03 Å, and whose β is 100.9°. It has a gap in HSE06, so it may be no metal. A hybrid's coarse mesh can open a false gap."], "members": [{"member": "(001), with the current along [010]", "r²SCAN": 874.0, "PBEsol": 623.0, "RPBE": 821.0, "r²SCAN with spin–orbit coupling": 883.0}, {"member": "(001), with the current at right angles to [010]", "r²SCAN": 438.0, "PBEsol": 359.0, "RPBE": 425.0, "r²SCAN with spin–orbit coupling": 442.0}, {"member": "(100), with the current along [010]", "r²SCAN": 962.0, "PBEsol": 792.0, "RPBE": 1000.0, "r²SCAN with spin–orbit coupling": 973.0}, {"member": "(100), with the current at right angles to [010]", "r²SCAN": 465.0, "PBEsol": 475.0, "RPBE": 518.0, "r²SCAN with spin–orbit coupling": 464.0}, {"member": "(010), with the current along [100]", "r²SCAN": 358.0, "PBEsol": 339.0, "RPBE": 370.0, "r²SCAN with spin–orbit coupling": 362.0}, {"member": "(010), with the current at right angles to [100]", "r²SCAN": 321.0, "PBEsol": 351.0, "RPBE": 355.0, "r²SCAN with spin–orbit coupling": 322.0}, {"member": "(110), with the current along [1-10]", "r²SCAN": 399.0, "PBEsol": 357.0, "RPBE": 407.0, "r²SCAN with spin–orbit coupling": 398.0}, {"member": "(110), with the current at right angles to [1-10]", "r²SCAN": 357.0, "PBEsol": 382.0, "RPBE": 399.0, "r²SCAN with spin–orbit coupling": 356.0}, {"member": "(101), with the current along [010]", "r²SCAN": 996.0, "PBEsol": 801.0, "RPBE": 1030.0, "r²SCAN with spin–orbit coupling": 1010.0}, {"member": "(101), with the current at right angles to [010]", "r²SCAN": 530.0, "PBEsol": 491.0, "RPBE": 570.0, "r²SCAN with spin–orbit coupling": 531.0}, {"member": "(011), with the current along [100]", "r²SCAN": 386.0, "PBEsol": 350.0, "RPBE": 391.0, "r²SCAN with spin–orbit coupling": 389.0}, {"member": "(011), with the current at right angles to [100]", "r²SCAN": 415.0, "PBEsol": 416.0, "RPBE": 451.0, "r²SCAN with spin–orbit coupling": 416.0}, {"member": "(111), with the current along [1-10]", "r²SCAN": 380.0, "PBEsol": 338.0, "RPBE": 387.0, "r²SCAN with spin–orbit coupling": 377.0}, {"member": "(111), with the current at right angles to [1-10]", "r²SCAN": 423.0, "PBEsol": 416.0, "RPBE": 458.0, "r²SCAN with spin–orbit coupling": 422.0}], "agreement": {"margin": 5.0, "all methods": {"on_each_member's_sign": {"agree": 14, "disagree": 0}, "on_each_pair's_order": {"agree": 77, "disagree": 9, "too_close_to_tell": 5}}, "PBEsol against r²SCAN": {"on_each_member's_sign": {"agree": 14, "disagree": 0}, "on_each_pair's_order": {"agree": 78, "disagree": 8, "too_close_to_tell": 5}, "mean_difference": -58.1, "mean_absolute_difference_as_percent_of_the_mean_size": 13.0, "mean_absolute_difference_in_changes_between_members_as_percent_of_their_mean_size": 39.3}, "RPBE against r²SCAN": {"on_each_member's_sign": {"agree": 14, "disagree": 0}, "on_each_pair's_order": {"agree": 85, "disagree": 4, "too_close_to_tell": 2}, "mean_difference": 19.9, "mean_absolute_difference_as_percent_of_the_mean_size": 5.6, "mean_absolute_difference_in_changes_between_members_as_percent_of_their_mean_size": 12.6}, "r²SCAN with spin–orbit coupling against r²SCAN": {"on_each_member's_sign": {"agree": 14, "disagree": 0}, "on_each_pair's_order": {"agree": 90, "disagree": 0, "too_close_to_tell": 1}, "mean_difference": 2.93, "mean_absolute_difference_as_percent_of_the_mean_size": 0.8, "mean_absolute_difference_in_changes_between_members_as_percent_of_their_mean_size": 2.4}}}]}